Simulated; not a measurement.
{"formula": "Ca3In2As4", "space_group": "Pnnm", "property": "point defect", "of": {"defect": "As on In's site"}, "method": {"name": "r²SCAN+rVV10 supercell at one k-point, searched from several starting structures in PBEsol, corrected for its size, and set against HSE06's band edges", "program": "VASP 6.6.1, with our DFT code for the band edges and the permittivity, and pydefect 0.10.1 for the correction"}, "notes": ["Charges from +2 to −2 were calculated, in a supercell of 72 atoms whose images lie 10.9 Å apart. There, at one mean-value k-point, away from Γ, VASP relaxed 18 defect structures with PBEsol, and then, with r²SCAN+rVV10, the best at each charge that the defect held. A relaxation stops, often at its first step in the second functional, once it is predicted to gain under 4 meV more in the first or 8 meV in the second, and that gain is counted. One that runs out of steps may have up to 50 meV left. The size correction (after Kumagai and Oba) uses a static permittivity of 16 to 24 by axis."], "caution": "Some of these results are doubtful; see the notes after them.", "structure": {"cell": {"a": 6.606, "b": 16.095, "c": 4.314}, "sites": [["Ca", "2a", 0, 0, 0], ["Ca", "4g", 0.2779, 0.1954, 0], ["In", "4g", 0.14, 0.4117, 0], ["As", "4g", 0.2289, 0.827, 0], ["As", "4g", 0.2576, 0.5708, 0]], "relaxed_in": "r²SCAN+rVV10", "starting_structure": "a calculated one from the Materials Project"}, "values": {"host_band_gap_eV": 0.88, "stable_charges": [1, 0, -2], "further_charges_may_be_stable": true, "transition_levels": [{"charges": "+1/0", "above_valence_band_eV": 0.05, "below_conduction_band_eV": 0.82}, {"charges": "0/-2", "above_valence_band_eV": 0.86, "below_conduction_band_eV": 0.01}], "formation_energy_with_fermi_level_at_valence_band_top_eV": {"+2": 1.2, "+1": 1.04, "0": 1.09, "-1": 2.03, "-2": 2.81}, "formation_energy_with_fermi_level_in_mid_gap_eV": 1.09, "growth_for_these_energies": {"favours_the_defect": "most", "chemical_potentials_from_elements_at_0_K_eV": {"As": -0.08, "In": -0.73}, "in_equilibrium_with": ["solid Ca₅In₂As₆ (structure by analogy)", "solid CaAs₃ from the Materials Project"]}, "opposite_growth": {"chemical_potentials_from_elements_at_0_K_eV": {"As": -0.86, "In": -0.12}, "in_equilibrium_with": ["solid CaIn₂As₂ (structure by analogy)", "solid Ca₃InAs₃ (structure by analogy)"], "adds_to_formation_energy_eV": 1.39}, "unpaired_electrons": {"+1": 1, "0": 0, "-2": 0}}, "ground_state": {"method": "r²SCAN+rVV10", "program": "our DFT code", "energy_above_hull_meV_per_atom": 0, "magnetic_order": "none"}, "notes_on_the_results": {"notes": ["Aligned by the mean electrostatic potential, HSE06's valence-band top lies 0.13 eV below r²SCAN+rVV10's, and its conduction-band bottom 0.10 eV above r²SCAN+rVV10's, whose gap is 0.65 eV with the supercell's settings. Unless it is said below, a deep level stays put while those edges move, so its depth changes by that edge's shift.", "The level (0/−2) takes more than one electron at once, but there the charge −1 lies 0.08 eV higher, so near that a negative U isn't shown.", "At a charge of +1, with one unpaired electron and 71% of the atoms' spin on five As, it has 4 As at 2.50 to 2.61 Å, where In had 4 As at 2.64 to 2.69 Å. At a charge of 0, it has 4 As at 2.55 to 2.72 Å, where In had 4 As at 2.64 to 2.69 Å. At a charge of −2, it has 3 As at 2.52 to 2.81 Å and 1 Ca at 2.94 Å, where In had 4 As at 2.64 to 2.69 Å (of which 1 As is now 3.72 Å away), and lies 0.6 Å off the site.", "That near the conduction-band bottom, and at so high a charge, (0/−2) may not lie in the gap at all, given the error of the correction for the cell's size.", "At a charge of +2, where it isn't stable, the last carriers may be the band's own, which only so small a cell holds near the defect. The level (+1/0) lies inside r²SCAN's own valence band, and would leave the gap if it moved with that edge to HSE06's. The level (0/−2) lies inside r²SCAN's own conduction band, and would leave the gap if it moved with that edge to HSE06's. The level (+1/0) lies so near the valence-band top that the charge +1 may not be stable. Only the nearest neighbours are listed, so longer bonds may be left out.", "The remaining notes are on the crystal's structure and ground state.", "Learned potentials relaxed some other structures of this formula and put them higher, and DFT didn't calculate them, so one may still be lower.", "At its size, the gap in r²SCAN+rVV10 is typically 20 to 40% too narrow, by our tests, and can be under half the real one."], "on_the_method": {"known_error": "This sort of defect wasn't checked systematically, but donors' levels deeper than 0.1 eV were 0.4 eV from measured ones on average, and anion vacancies' 0.6 eV; formation energies were 0.5 eV off for Schottky and Frenkel pairs, nearly all in halides, and a like calculation of neutral oxygen vacancies was 0.8 eV off."}}, "run_times": {"this_property": ["Our DFT code, r²SCAN single point, 2 runs (18 atoms): 15 s (24 k-points) and 22 s (84 k-points) on 4 vCPUs (AMD EPYC).", "Our DFT code, r²SCAN single point with band energies (18 atoms, 48 k-points, bands at 90 k-points): 24 s on 16 vCPUs (AMD EPYC).", "Our DFT code, r²SCAN single point with band energies (18 atoms, 48 k-points, bands at 4 k-points): 20 s on 4 vCPUs (AMD EPYC).", "Our DFT code, HSE06 single point with band energies (18 atoms, 32 k-points, bands at 1 k-point): 1.9 min on 32 vCPUs (Intel Xeon).", "Our DFT code, r²SCAN single point with band energies (18 atoms, 64 k-points, bands at 4 k-points): 21 s on 4 vCPUs (AMD EPYC).", "Our DFT code, r²SCAN DFPT Γ-point phonons, permittivity and Born charges with their ground state (18 atoms, 84 k-points, further k-points of its own for the field's response): 8.8 min on 16 vCPUs (Intel Xeon).", "pydefect, finite-size charge corrections, 17 runs: 2 to 3 s each on 4 vCPUs (AMD EPYC), summing to 41 s.", "Its runs, timed or not, include those on the perfect crystal, and any on an element, but not those behind its hull of competing phases."]}}